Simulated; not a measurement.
{"formula": "AgP2", "space_group": "C2/m", "property": "relaxed structure and formation energy", "method": {"name": "r²SCAN", "program": "dft", "known_error": "On compounds other than oxides and halides in our tests, it missed measured formation enthalpies by 0.06 eV per atom and volumes by 1.6% on average. Its competing phases and elements may have used any of our builds. Put on one zero, their energies agreed within 0.13 meV per atom in nine of ten, but about one magnetic run in fifty ended in another state."}, "notes": ["The hull is built from a list of measured and predicted phases of these elements, in the same method. Most of those were relaxed by a learned potential and then loosely by DFT, which in a few left the potential's cell as it was.", "In our tests the cohesive energies of 22 transition metals missed by 0.4 eV per atom on average, and a compound carries its elements' errors in proportion.", "The states at the Fermi level are averaged over about 0.1 eV.", "A label such as P1 counts that element's sites, in the structure's order.", "The formation energy is relative to fcc Ag and black P (measured enthalpies usually start from red P or else from white P, which lies higher)."], "structure": {"cell": {"a": 13.272, "b": 3.296, "c": 5.027, "beta": 95.62}, "sites": [["Ag", "4i", 0.1727, 0, 0.3491], ["P", "4i", 0.1323, 0, 0.8346], ["P", "4i", 0.4814, 0, 0.2106]], "relaxed_in": "r²SCAN", "before_relaxation": {"source": "a calculated one from the Alexandria database", "space_group": "C2/m", "cell": {"a": 13.137, "b": 3.312, "c": 5.086, "beta": 94.92}, "sites": [["Ag", "4i", 0.1721, 0, 0.3461], ["P", "4i", 0.1341, 0, 0.8355], ["P", "4i", 0.4814, 0, 0.2089]]}}, "values": {"formation_energy_eV_per_atom": 0.033, "energy_above_hull_meV_per_atom": 84, "cohesive_energy_eV_per_atom": 3.18, "band_gap_eV": 0.0, "states_at_fermi_level_per_eV_per_atom": 0.05, "unenhanced_sommerfeld_coefficient_mJ_per_K2_per_mol_of_atoms": 0.12, "density_g_per_cm3": 5.15, "volume_Å3_per_atom": 18.24, "magnetic_order": "none", "dimensions_of_bonding": 3, "is_polar": false, "nearest_neighbours_Å": {"P–P": 2.22, "Ag–P": 2.55}, "neighbours": {"Ag": "6 P (2 at 2.55 to 2.59 and 4 at 3.05 to 3.28 Å, the nearest two 156° apart) and 4 Ag (2 at 2.94 and 2 at 3.30 Å) [2 more P at 3.56 Å]", "P1": "2 P at 2.23 Å (95° apart) and 4 Ag (1 at 2.55, 1 at 2.59 and 2 at 3.28 Å)", "P2": "3 P (1 at 2.22 and 2 at 2.23 Å) and 2 Ag at 3.05 Å"}, "lowest_mixture_of_other_formulas": [{"formula": "Ag3P11", "space_group": "Cm", "share_of_atoms": 0.849, "formation_energy_eV_per_atom": -0.06, "structure_is_from": "the Materials Project"}, {"formula": "Ag", "share_of_atoms": 0.151}], "energy_above_that_mixture_meV_per_atom": 84}, "measured": ["Measured on AgP2 (P21/c): density 5.01 g/cm³.", "Measured on AgP2 (P21/c): formation enthalpy -10.7 kcal/mol (298 K).", "Measured on AgP2 (P21/c): formation enthalpy -44.8 kJ/mol (298 K, relative to white phosphorus).", "Measured on AgP2 (P21/c): volume 18.76 Å³/atom (diffraction)."], "notes_on_the_results": {"notes": ["DFT reaches this structure both by itself and after a learned potential has taken the relaxation's first steps. No distortion of lower symmetry was looked for, except any that an order of spins or orbitals brings, so the crystal may be unstable against one.", "Through its 6 P, Ag shares edges with 6 Ag, and corners with 2 Ag (Ag–P–Ag 156°).", "Another structure of this formula, a measured one (COD 1509504) in space group P2_1/c, lies 83 meV per atom below the crystal. That structure has a formation energy of −0.050 eV per atom and 18.9 Å³ per atom, and is listed with 12 atoms in its primitive cell. On its own mesh of k-points, that structure's gap is 0.8 eV in r²SCAN (a full calculation, which looks between those k-points, may find it up to 1 eV narrower, or closed).", "No lower state came from starting with parallel spins.", "It has no gap, as the valence and conduction bands overlap, by at least 0.26 eV."]}, "run_times": {"relaxation_and_ground_state": ["The learned potential PET-MAD, first guess at the structure, which DFT may not use (6 atoms): 14 s on 4 vCPUs (AMD EPYC).", "r²SCAN single point, 6 runs (6 atoms): from 8 s (360 k-points, light settings) to 17 s (864 k-points) on 4 vCPUs (Intel Xeon), summing to 75 s.", "r²SCAN relaxation (6 atoms, 360 k-points, 9 steps): 20 s on 16 vCPUs (Intel Xeon).", "r²SCAN relaxation (6 atoms, 144 k-points, 5 steps): 17 s on 4 vCPUs (Intel Xeon).", "r²SCAN single point with band energies, 2 runs (6 atoms, 450 k-points): 7 s (bands at 561 k-points) and 18 s (bands at 1,918 k-points) on 16 vCPUs (Intel Xeon).", "r²SCAN single point with band energies (6 atoms, 450 k-points, bands at 19 k-points): 14 s on 4 vCPUs (Intel Xeon).", "Together these used 20 vCPU-minutes."]}}